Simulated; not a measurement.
{"formula": "MnCo4Ga5", "space_group": "P4/mmm", "property": "surface energy and work function", "of": {"face": "(1 0 0)", "termination": "half a plane of Ga, with MnCo4 at 1.44 Å beneath it as cut"}, "method": {"name": "r²SCAN on a slab", "program": "dft", "known_error": "In our r²SCAN tests on four faces of Fe and Ni, work functions were 0.25 to 1.0 eV too low, and Fe's mean surface energy matched measurement; other magnets' are untested."}, "notes": ["The slab was started in the crystal's magnetic order, and no other was tried at the face.", "The surface stress is rough: in our test on one face of a metal, it went from 0.8 to 1.9 N/m with the mesh and the thickness.", "The moments are sizes, for each element's outermost atoms, however deep those lie. Each is within a sphere whose radius is about 0.4 of its atom's shortest bond, so a change in that bond at the face changes the value by that alone.", "The cut leaves half of one plane on each side, and a face that ends in a whole plane can have very different values.", "The slab is bare and stoichiometric. A learned potential (PET-OMat) chose its cut and starting positions, from which r²SCAN relaxed it. A reconstruction may have been missed, and no other thickness was tried.", "The remaining notes are on the crystal's structure and ground state.", "r²SCAN puts the magnetic metals Cr, Fe and Co too low in energy beside many of their compounds, so one that has been made can seem unstable, most of all where that element is among its competing phases.", "r²SCAN can give a metal moments that are too large, or that the real one lacks, and can choose the wrong order."], "values": {"surface_energy_J_per_m2": 1.99, "work_function_eV": 4.11, "tensile_surface_stress_averaged_over_directions_N_per_m": 2.1, "outer_atoms_move_out_from_slab_middle_A": {"Ga": 0.02}, "moment_within_spheres_of_topmost_atoms_μB": {"Mn": 3.66, "Co": {"least": 0.96, "greatest": 1.75}}, "their_moment_within_spheres_in_the_crystal_μB": {"Mn": 3.18, "Co": 0.78}}, "structure": {"cell": {"a": 2.888, "c": 14.476}, "sites": [["Mn", "1a", 0, 0, 0], ["Co", "2g", 0, 0, 0.2092], ["Co", "2g", 0, 0, 0.4034], ["Ga", "1d", 0.5, 0.5, 0.5], ["Ga", "2h", 0.5, 0.5, 0.1142], ["Ga", "2h", 0.5, 0.5, 0.3069]], "relaxed_in": "r²SCAN", "starting_structure": "a calculated one from the Alexandria database", "slab": {"atoms": 80, "thickness_A": 11.6, "surface_cell": {"a": 2.89, "b": 28.95, "gamma": 90.0}}}, "ground_state": {"method": "r²SCAN", "program": "dft", "energy_above_hull_meV_per_atom": 33, "magnetic_order": "antiferromagnetic"}, "notes_on_the_results": {"notes": ["The cut breaks 38.3 Co–Ga (2.46 to 2.48 Å), 12.0 Ga–Ga (2.89 Å), 9.6 Co–Co (2.89 Å), 9.6 Mn–Ga (2.63 Å) and 2.4 Mn–Mn (2.89 Å) bonds per nm², for the two new faces together.", "Another cut of this face gives 2.04 J/m², as the mean of its two sides."]}, "run_times": {"this_property": ["The learned potential PET-OMat, first guess at the structure, which DFT may not use (20 atoms): 11 s on 4 vCPUs (AMD EPYC).", "The learned potential PET-OMat, screening and relaxations of candidate slabs, 3 runs (at most 96 atoms): from 54 s (1 face) to 2.5 min (5 faces) on 16 vCPUs, summing to 5.1 min.", "r²SCAN relaxation in a fixed cell (20 atoms, 169 k-points, spin-polarised, cell with vacuum, 4 steps): 2.5 min on 4 vCPUs (AMD EPYC).", "r²SCAN relaxation in a fixed cell, 4 runs (spin-polarised, cell with vacuum): from 74 s (40 atoms, 91 k-points, 5 steps) to 12 min (80 atoms, 26 k-points, 6 steps) on 16 vCPUs (AMD EPYC), summing to 24 min.", "r²SCAN single point, 4 runs (20 atoms, spin-polarised): from 1.9 min (1,083 k-points) to 6.3 min (874 k-points) on 4 vCPUs, summing to 15 min.", "r²SCAN single point (40 atoms, 190 k-points, spin-polarised, cell with vacuum): 8 s on one H100 GPU.", "r²SCAN single point, 4 runs (spin-polarised): from 2.7 min (40 atoms, 570 k-points) to 10 min (80 atoms, 38 k-points, cell with vacuum) on 16 vCPUs, summing to 21 min.", "Together these used 14 vCPU-hours and 8 s of an H100.", "These runs were for 5 cuts of its faces together."]}}